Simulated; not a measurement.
{"film": "amorphous In–Ga–Zn oxide (In:Ga:Zn = 1:1:4)", "defect": "one Cl in place of an O", "series": "Cl atoms in place of O in amorphous In–Ga–Zn oxide (In:Ga:Zn = 1:1:4), from site to site", "method": "Plane-wave PAW DFT in our DFT code, at the one k-point (¼, ¼, ¼) and at the film's own fixed lattice. r²SCAN found the structures, with the middle of a smooth cutoff at 330 eV in the searches and then at 540 eV. HSE06, DD-PBE0 and HISS are single points at those structures, at 510 eV. DD-PBE0 has 1/ε∞ = 0.272 of exact exchange, by the film's calculated ε∞, and HISS is a double range-separated hybrid. An even number of electrons was relaxed without spin, and then tested for a lower magnetic state in r²SCAN, but not in the hybrids. \"HSE06, relaxed\" is no single point, but has each structure converged again in HSE06. At each charge DFT relaxed starting structures about the site. Where a first round of those gave a form of the wanted sort, with an even number of electrons, a learned potential proposed more. The lowest form of that sort was taken, which needn't be the lowest in the cell. Where hops were searched, it then settled, step by step, into any lower minimum that it reaches with its charge kept, either over less than 0.2 eV or, if that minimum is no hop away, by a way no higher than its lowest hop. The film wasn't annealed about it. At +1 it's the ion Cl⁻ at the chosen O's site, or within 2.5 Å of it. At −1, r²SCAN searched for a form that traps two further electrons on metals, of which one lies within 4.2 Å of that site or of the ion. Where there is none, or the level (+1/−1) lies over the conduction edge, it's a shallow donor as far as this search shows, and any such trap is at most metastable. Its starts had the ion at or beside its site, so that form and level are for an ion that has had no time to diffuse away. Parting into a neutral vacancy and a distant ion is often lower, and is estimated apart, where both were calculated. That adds the vacancy's formation energy to that of the added ion that is its cell's lowest in r²SCAN, with no interaction or barrier. Charge 0 wasn't searched, since all three traps of one electron that we tested gave it to the band in a larger cell. A formation energy has the Fermi level at the same method's conduction edge, counts Cl from ½Cl₂ and O from ½O₂ at rest, and has Kumagai and Oba's correction for a charge's images. A level (q/q′) is the Fermi level at which those charges' lowest forms tie. Unless they say otherwise, levels are counted from the same method's conduction edge in the perfect cell, with its atoms at rest, so a positive one is in the band. The valence edge is that cell's highest filled level, and a level under it means that the holes would rather be in the band. Two charges' forms may lie at different places, and what is calculated from both then includes the energy of that move. The edges are from a 2×2×2 mesh through Γ. Electrons that spread over more than a quarter of the atoms are the band's, and give no value. Atoms' charges and spins, lengths and harmonic wavenumbers are r²SCAN's, the last with all but the defect's own atoms held. A free energy adds the ideal gases, those atoms' modes and an O₂'s spin states, less the chosen O's three modes for each O of the film that those atoms include or replace, and no other change in the film's vibrations or edges. To see whether the glass itself had relaxed, each of r²SCAN's forms was undone and relaxed, which can miss a gain. A form one hop away wasn't, and may include one. It's the end of a hop that was recorded, and others may end lower. In, Ga and Zn count as bonded to O, F or N within 2.65, 2.35 and 2.5 Å, and to Cl within 0.35 more. Two anions are bonded within 2.1 Å, or 2.3 with Cl. A metal's count of O leaves out an added O₂. Its bond to O is broken or made if it passes that length by 0.15 Å on both sides. Coordinates are in Å from the middle of the defect's anions, or from the O that has most of a lone hole, as are a form's distances to the chosen site and to other forms. The film's change leaves out any atom that is added or taken out, with its bonds.", "film's_making": "The film is modelled by 6 cubic, periodic and stoichiometric cells of 156 atoms, with no surface and no hydrogen of their own. A learned potential cooled each from a melt, at 10 K/ps from 1,900 to 700 K, at no pressure. 2 more of this film's cells were dropped for beginning to crystallise. r²SCAN relaxed the cells to zero pressure, though a cube keeps a shear stress of about 1 GPa, and aged them: it put a vacancy (neutral, and +2) or a proton at each O, or a hydride beside each metal atom, relaxed, undid that and relaxed again, and kept any form that was over 0.04 eV lower with no O–O or metal–metal bond. A wider search can still find lower ones. A sputtered or ALD film isn't made so, and its structure may differ.", "known_errors": "At 30 sites of ten such defects in three compositions, r²SCAN's search was repeated with up to twice the starts and other random shakes. Of their 55 forms, 51 kept their energy within 0.05 eV. The other four differed by 0.3 to 0.5 eV (20 to 35% of r²SCAN's mean gap), two each way, so a search can miss a lower form. The two that fell were among the five traps beside F or Cl, so the level (+1/−1) may well be too high, there by 0.15 eV. In cells four times as large, relaxed again in r²SCAN at the lower cutoff and with no new search, 55 formation energies moved by 0.13 eV, and 39 levels by 0.12 (root mean squares; both about 9% of that gap). Those of charged added O, of two holes and of two trapped electrons moved by up to 0.5. At the same structures, 16 r²SCAN levels differed in VASP by 0.04 eV, and 47 formation energies by 0.08 (root mean squares; 3 and 6% of that gap). At 15 sites this defect's formation energy at +1 was higher there, by 0.13 eV (9%) on average, for a reason that we haven't traced. From each method's conduction edge, 27 two-electron levels of added O, and of N, F or Cl in an O's place, lay on average 0.60 eV higher in r²SCAN than in the RPA with G₀W₀'s edge, and 0.42 higher in HSE06 (20 and 14% of G₀W₀'s gap). DD-PBE0's and HISS's differed from the RPA's by 2 and 4% of it (root mean squares).", "lab_check": "No energy or level of this defect in an amorphous film was compared with a measurement, so those and their trends with composition are unchecked. In crystals, the enthalpies of making ZnCl₂, GaCl₃ and InCl₃ from their metals' oxides and Cl₂, with O₂ given off, were compared with measured ones, at 298 K and with r²SCAN's harmonic modes. HSE06's were 0.06 eV off for each Cl (a root mean square; 25% of these small enthalpies), within our bar of 0.2 eV, r²SCAN's 28%, DD-PBE0's 24% and HISS's 9%. HSE06's changes between metals were off by 12% of the measured changes, within our bar of 50%. None has dispersion, which would lower these open crystals, so errors may cancel there. HSE06's gap of amorphous InGaZnO₄ is 21% under measured ones, and DD-PBE0's and HISS's are 8 to 9% over.", "cell": {"atoms": "In12 Ga12 Zn48 O84", "side_Å": 12.51, "film's_density_g/cm³": 5.7}, "site": "cell 6, site 118 (In2Zn2), an O that was chosen at random, apart from its cell's others", "that_O_in_the_perfect_film": {"its_metals_(and_how_many_O_each_has)": "Zn at 1.97 Å (4 O), Zn at 1.97 Å (5 O), In at 2.08 Å (5 O), In at 2.48 Å (6 O)", "Bader_charge_e": -1.29, "electron's_potential_energy_over_the_mean_at_O_eV": 0.34, "atoms_within_3.5_Å_of_it_xyz": "O 0.00 0.00 0.00; Zn -0.39 0.31 1.91; Zn -1.90 -0.05 -0.54; In 1.05 1.37 -1.16; In 1.56 -1.89 -0.36; O -1.62 -1.34 1.56; O 2.04 -0.54 -1.90; O 2.72 1.45 0.17; O -1.52 1.93 1.88; O -0.24 -2.99 -0.85; Ga -0.80 -2.87 0.94; O -1.91 -1.09 -2.22; Zn 2.73 0.23 1.77; O 0.92 -2.70 1.58; O -0.23 3.14 -1.00; O 1.20 0.81 3.01; O -2.49 1.48 -1.79"}, "cell's_gap_eV": {"r²SCAN": 1.17, "HSE06": 2.35, "DD-PBE0": 3.26, "HISS": 3.24, "HSE06, relaxed": 2.42}, "calculated_static_permittivity_in_the_correction": 12.2, "charges": [{"charge": "+1", "starting_structures": "26", "it_is": "a chloride ion", "its_anions": [{"atom": "Cl", "its_metals_(and_how_many_O_each_has)": "Zn at 2.32 Å (3 O), Zn at 2.44 Å (3 O), In at 2.69 Å (5 O), In at 2.93 Å (5 O)", "Bader_charge_e": -0.64}], "from_the_chosen_site_Å": 0.34, "film's_change": {"furthest_move": "In by 0.94 Å", "move_over_0.5_Å": "1 In and 1 O", "bonds_broken": "1 In–O", "bonds_made": "2 In–O and 1 Zn–O"}, "atoms_within_3.5_Å_xyz": "Cl 0.00 0.00 0.00; Zn -2.28 -0.11 -0.45; Zn -0.63 0.16 2.35; In 1.45 1.90 -1.24; O -1.66 -1.48 1.85; In 1.70 -2.39 -0.07; O 2.66 1.34 0.41; O -2.08 -1.24 -2.04; O -0.29 -3.13 -0.61; O -0.42 3.06 -0.87; O 0.53 1.18 -2.95; Zn 2.55 0.11 1.98; O -1.69 1.79 2.10; O 2.25 -1.41 -1.88; Ga -0.88 -3.01 1.17; O 1.01 0.67 3.27", "its_own_atoms'_wavenumbers_cm⁻¹": [261, 210, 172], "formation_energy_eV": {"r²SCAN": 0.76, "HSE06": 1.1, "DD-PBE0": 1.46, "HISS": 1.48, "HSE06, relaxed": 1.13}, "of_which_the_images'_correction_in_r²SCAN_eV": 0.1, "to_add_for_a_free_energy_eV": {"against": "1 bar of Cl₂ and 0.2 bar of O₂"}}, {"charge": "−1", "starting_structures": "47, of which 36 shared their charge with a band, or had no bond to hold it", "it_is": "a chloride ion, with two electrons trapped near it", "its_anions": [{"atom": "Cl", "its_metals_(and_how_many_O_each_has)": "Zn at 2.26 Å (3 O), Zn at 2.43 Å (3 O), In at 2.80 Å (5 O)", "Bader_charge_e": -0.65}], "trapped_electrons": {"of_the_highest_filled_level": "Ga with 3 O has 20% (and gains 0.59 e), In with 4 O has 18% (and gains 0.55 e)", "closest_of_those_metals": "Ga–In at 2.56 Å, against 4.00 in the perfect film"}, "from_the_chosen_site_Å": 0.25, "film's_change": {"furthest_move": "O by 1.76 Å", "move_over_0.5_Å": "9 O, 4 In and 3 Zn", "bonds_broken": "5 In–O, 1 Ga–O and 3 Zn–O", "bonds_made": "4 In–O and 5 Zn–O"}, "atoms_within_3.5_Å_xyz": "Cl 0.00 0.00 0.00; Zn -2.13 0.15 -0.73; Zn -0.59 0.25 2.35; In 1.49 2.02 -1.25; O 2.62 1.59 0.42; O -1.19 -1.59 2.38; Ga -1.17 -2.78 0.97; O 2.24 -1.50 -1.70; O -1.99 -1.05 -2.29; O 0.53 1.26 -2.92; O -1.61 1.90 2.05; O -0.40 3.15 -0.92; Zn 2.76 0.34 1.84; O 1.08 0.87 3.15; In 2.27 -2.59 0.19; Zn 1.34 -0.48 -3.19", "its_own_atoms'_wavenumbers_cm⁻¹": [248, 215, 151], "trapped_electrons'_Kohn–Sham_level_from_the_conduction_edge_eV": {"r²SCAN": -0.36, "HSE06": -1.06, "DD-PBE0": -1.89, "HISS": -1.64, "HSE06, relaxed": -1.14}, "formation_energy_eV": {"r²SCAN": 3.39, "HSE06": 3.16, "DD-PBE0": 2.74, "HISS": 2.76, "HSE06, relaxed": 3.11}, "of_which_the_images'_correction_in_r²SCAN_eV": 0.08, "to_add_for_a_free_energy_eV": {"against": "1 bar of Cl₂ and 0.2 bar of O₂"}}], "between_the_charges'_forms_in_r²SCAN_Å": {"+1 and −1": 0.1}, "levels_from_the_conduction_edge_eV": {"(+1/−1)": {"r²SCAN": 1.32, "HSE06": 1.03, "DD-PBE0": 0.64, "HISS": 0.64, "HSE06, relaxed": 0.99}}, "stablest_of_these_charges_at_the_conduction_edge,_before_any_hop": {"r²SCAN": "+1", "HSE06": "+1", "DD-PBE0": "+1", "HISS": "+1", "HSE06, relaxed": "+1"}, "those_methods_agree_on_it": true, "formation_energy_of_this_site's_bare_vacancy,_before_any_settling_elsewhere,_by_charge_eV": {"+2": {"r²SCAN": 2.92, "HSE06": 3.19, "DD-PBE0": 3.99, "HISS": 4.12, "HSE06, relaxed": 3.23}, "0": {"r²SCAN": 3.16, "HSE06": 2.86, "DD-PBE0": 2.89, "HISS": 3.13, "HSE06, relaxed": 2.86}}, "energy_of_filling_it_from_½Cl₂,_with_electrons_at_the_conduction_edge_eV": {"from charge 0 to +1": {"r²SCAN": -2.4, "HSE06": -1.76, "DD-PBE0": -1.43, "HISS": -1.65, "HSE06, relaxed": -1.73}, "from charge +2 to +1": {"r²SCAN": -2.16, "HSE06": -2.09, "DD-PBE0": -2.53, "HISS": -2.64, "HSE06, relaxed": -2.11}}, "if_it_parts_into_that_vacancy_and_a_distant_ion": {"added_ions_compared_in_this_cell": 1, "formation_energy_of_the_lowest_at_−1_eV": {"r²SCAN": -1.2, "HSE06": -1.08, "DD-PBE0": -1.51, "HISS": -1.56, "HSE06, relaxed": -1.11}, "its_sum_with_the_neutral_vacancy's_eV": {"r²SCAN": 1.96, "HSE06": 1.78, "DD-PBE0": 1.38, "HISS": 1.57, "HSE06, relaxed": 1.75}, "that_sum_over_the_searched_form_at_−1_eV": {"r²SCAN": -1.43, "HSE06": -1.38, "DD-PBE0": -1.35, "HISS": -1.2, "HSE06, relaxed": -1.36}, "level_(+1/−1)_with_that_sum,_from_the_conduction_edge_eV": {"r²SCAN": 0.6, "HSE06": 0.34, "DD-PBE0": -0.04, "HISS": 0.05, "HSE06, relaxed": 0.31}}, "notes": ["At charge −1, in r²SCAN, the highest filled level lies within 0.55 eV of the conduction edge, so in a larger cell the band may take its electrons.", "At charge +1, the film doesn't go back once the defect is undone, but in r²SCAN stays 0.13 eV over where it began.", "At charge −1, the film doesn't go back once the defect is undone, but in r²SCAN stays 0.13 eV over where it began.", "In r²SCAN, HSE06, DD-PBE0, HISS and relaxed HSE06 it's a shallow donor here, unless the ion can leave its site behind, and this form at −1 is at most metastable."], "note_on_the_runs": "A run of rough relaxations has up to four, with the time of all and the steps of the longest.", "run_times": ["rough r²SCAN relaxations of a search, in our DFT code, 37 runs (156 atoms): 83 to 3,556 s each on 4 vCPUs (AMD EPYC, Intel Xeon).", "relaxations with a learned potential, and not DFT (156 atoms): 6 s on one shared H100.", "r²SCAN relaxation and single point, in our DFT code, 4 runs (156 atoms): 237 to 948 s each on 8 vCPUs (Intel Xeon).", "single points in HSE06, DD-PBE0, HISS, with the search for lower states, in our DFT code, 2 runs (156 atoms): 39 to 41 s each on one H100.", "HSE06 relaxation and single point, in our DFT code, 2 runs (156 atoms): 31 to 44 s each on one H100.", "r²SCAN force constants by finite differences, in our DFT code, 3 runs (156 atoms): 232 to 922 s each on 8 vCPUs (AMD EPYC, Intel Xeon).", "the molecule Cl₂ in each method, with its modes, in our DFT code (2 atoms): 453 s on 8 vCPUs (Intel Xeon).", "the molecule O₂ in each method, in our DFT code (2 atoms): 50 s on one H200.", "r²SCAN relaxation and single point, in our DFT code (156 atoms): 14 s on one H200.", "single points in HSE06, DD-PBE0, HISS, with the search for lower states, in our DFT code (156 atoms): 43 s on one H200.", "HSE06 relaxation and single point, in our DFT code (156 atoms): 23 s on one H200.", "single points in r²SCAN, HSE06, DD-PBE0, HISS, with the search for lower states, in our DFT code (156 atoms): 92 s on one H200.", "single points in HSE06, with the search for lower states, in our DFT code (156 atoms): 33 s on one H200."]}